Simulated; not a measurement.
{"formula": "HfMnGe", "space_group": "I4/mmm", "property": "orbital make-up of the electronic states", "method": {"name": "r²SCAN, with Löwdin's projections of the states", "program": "our DFT code", "known_error": "In our tests on 61 crystals, our DFT code and VASP agreed within 0.05 eV on a centre and 1 point on a share nine times in ten, but another choice of orbitals often changes a share by 10 to 60% of itself, and typically moves a centre by 0.1 eV, or by 0.3 for an early metal's d and 0.7 for a metal's p."}, "notes": ["Our DFT code projects the states on free atoms' orbitals, made orthogonal by Löwdin's method, and our own script averages over energy, so counts and shares are approximate.", "A shell's centre is the mean energy of the middle 80% of its filled states, over all its element's atoms, and its marks are the means around their 10% and 90% points. Its count includes its share of the bonds, so a formally empty shell has one too.", "Energies are from the Fermi level, and states are counted down to −12 eV, or −17 for Hf 5d, Ge 4s and Ge 4p. A shell may have gaps between its marks, so its centre is a mean and needn't be a level. Weight in a distant band can pull a mark far out, and the centre too.", "Densities of states are of both spins, and are converged to about 5%, except beside narrow peaks and in dips. Those at the Fermi level are averaged over about 0.1 eV, so beside a steep edge they take in its tail.", "The rest of the states lies in shells that aren't named, such as most elements' outer s, or in no orbital, as between the atoms. Most metals' empty p shells aren't projected on, so their neighbours' counts and shares take in part of that weight.", "These states are calculated without spin–orbit coupling, which would split Hf 5d.", "The remaining notes are on the crystal's structure and ground state.", "r²SCAN can give a metal moments that are too large, or that the real one lacks, and can choose the wrong order.", "r²SCAN's large moments on Mn made several metals' volumes over 5% too large in our tests."], "structure": {"cell": {"a": 3.798, "c": 13.96}, "sites": [["Hf", "4e", 0, 0, 0.173], ["Mn", "4c", 0, 0.5, 0], ["Ge", "4e", 0, 0, 0.371]], "relaxed_in": "r²SCAN", "starting_structure": "a calculated one from the Alexandria database"}, "values": {"filled_shells": {"Hf 5d": {"electrons_per_atom": 3.2, "centre_eV": -2.41, "lower_mark_eV": -6.8, "upper_mark_eV": -0.5}, "Mn 3d": {"electrons_per_atom": 5.6, "centre_eV": -3.14, "lower_mark_eV": -4.6, "upper_mark_eV": -0.9}, "Ge 4s": {"electrons_per_atom": 1.3, "centre_eV": -9.53, "lower_mark_eV": -10.7, "upper_mark_eV": -5.7}, "Ge 4p": {"electrons_per_atom": 3.3, "centre_eV": -3.51, "lower_mark_eV": -5.7, "upper_mark_eV": -1.3}}, "states_at_the_fermi_level_per_eV_per_atom": 0.62, "mean_states_per_eV_per_atom_in_ranges_from_the_fermi_level": {"−1.5 to 0 eV": 0.62, "−0.3 to 0 eV": 0.61, "0 to 0.3 eV": 0.6, "0 to 1.5 eV": 0.66}, "shares_at_the_fermi_level_percent": {"Mn 3d": 48, "Hf 5d": 35, "Ge 4p": 9, "Ge 4s": 1, "the rest": 6}, "states_at_the_fermi_level_per_eV_per_atom_of_its_element": {"Hf 5d": 0.66, "Mn 3d": 0.9, "Ge 4s": 0.017, "Ge 4p": 0.17}}, "ground_state": {"method": "r²SCAN", "program": "our DFT code", "energy_above_hull_meV_per_atom": 57, "magnetic_order": "antiferromagnetic"}, "notes_on_the_results": {"notes": ["Within 1.5 eV of the Fermi level the density of states, per eV and atom and averaged over about 0.1 eV, is highest (0.92) at −1.25 eV. It stays above half of that from −1.78 to −0.63 eV, which reaches beyond those 1.5 eV. Within 1.5 eV of the Fermi level it is lowest (0.41) at +0.40 eV.", "The remaining notes are on the crystal's structure and ground state.", "The crystal lies 57 meV per atom above another structure of this formula, one from the Materials Project in space group P-62m."]}, "run_times": {"this_property": ["Our DFT code, r²SCAN single point with density of states (6 atoms, 10×10×10 k-mesh, 18×18×18 k-mesh for the density of states, spin-polarised): 2.4 min on 16 vCPUs (Intel Xeon)."]}}